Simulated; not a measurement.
{"formula": "C18H20N4", "space_group": "P-1", "property": "band gap", "method": {"name": "HSE06, without phonons or spin–orbit coupling, but for the values that name the coupling", "program": "dft", "known_error": "In our tests on crystals of molecules or rare-gas atoms, HSE06's gap was 2 to 4.6 eV narrower than our G₀W₀'s and 3.8 narrower than one measured band gap, though 0.3 above one edge of absorption."}, "notes": ["Coordinates of k are in the reciprocal axes of the conventional cell."], "structure": {"cell": {"a": 5.529, "b": 8.239, "c": 8.733, "alpha": 72.75, "beta": 75.86, "gamma": 85.79}, "sites": [["C", "2i", 0.0149, 0.2945, 0.0117], ["C", "2i", 0.0714, 0.104, 0.2657], ["C", "2i", 0.1404, 0.2516, 0.1373], ["C", "2i", 0.1235, 0.9921, 0.7365], ["C", "2i", 0.1797, 0.809, 0.9795], ["C", "2i", 0.3074, 0.6332, 0.5003], ["C", "2i", 0.3253, 0.7666, 0.1063], ["C", "2i", 0.4476, 0.5972, 0.3396], ["C", "2i", 0.4677, 0.5883, 0.6263], ["H", "2i", 0.0612, 0.4065, 0.9074], ["H", "2i", 0.1683, 0.0635, 0.3646], ["H", "2i", 0.1802, 0.1094, 0.6389], ["H", "2i", 0.134, 0.5594, 0.5503], ["H", "2i", 0.2878, 0.332, 0.1361], ["H", "2i", 0.255, 0.7676, 0.4742], ["H", "2i", 0.365, 0.613, 0.7414], ["H", "2i", 0.3645, 0.332, 0.4186], ["H", "2i", 0.3868, 0.3198, 0.7122], ["H", "2i", 0.4693, 0.8588, 0.0906], ["N", "2i", 0.2497, 0.9504, 0.8548], ["N", "2i", 0.2871, 0.6299, 0.2248]], "relaxed_in": "r²SCAN+rVV10", "starting_structure": "a measured one from the Crystallography Open Database"}, "values": {"band_gap_eV": 4.17, "gap_type": "indirect", "valence_top_at": "zone-boundary point k = (0.5, 0, 0)", "conduction_bottom_at": "Γ", "least_direct_gap_eV": 4.26, "least_direct_gap_at": "Γ", "band_gap_with_spin_orbit_eV": 4.17}, "ground_state": {"method": "r²SCAN+rVV10", "program": "dft", "energy_above_hull_meV_per_atom": 184, "band_gap_eV": 3.11, "magnetic_order": "none"}, "notes_on_the_results": {"notes": ["Spin–orbit coupling doesn't change the gap in r²SCAN on this structure, and so is taken not to change HSE06's.", "The remaining notes are on the crystal's structure and ground state.", "Its volume ends 7% smaller than in the measured structure from which it began. The calculation leaves out thermal and zero-point expansion."]}, "run_times": {"this_property": ["HSE06 single point with band energies (42 atoms, 18 k-points, bands at 7 k-points): 19 s on 16 vCPUs (AMD EPYC).", "r²SCAN single point, 2 runs (42 atoms): 5 s (36 k-points) and 14 s (112 k-points) on 16 vCPUs (AMD EPYC).", "r²SCAN single point with band energies, 2 runs (42 atoms, 36 k-points): 9 s (bands at 22 k-points) and 11 s (bands at 112 k-points) on 16 vCPUs (AMD EPYC).", "r²SCAN+SOC single point with band energies (42 atoms, 36 k-points, with a search for the band edges over many further k-points): 19 s on 16 vCPUs (AMD EPYC).", "Together these used 21 vCPU-minutes.", "Of these, the runs added for a study of the band edges with spin–orbit coupling (methods run: r²SCAN, r²SCAN+SOC) used 15 vCPU-minutes.", "A calculation may also rest on runs that weren't added for it."]}}